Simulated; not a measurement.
{"formula": "V11Al", "space_group": "Immm", "property": "magnetic moments under pressure", "method": {"name": "r²SCAN, from cells of slightly less and more volume with the shape and atoms relaxed, at 0 K", "program": "dft", "known_error": "In our tests of r²SCAN on three strongly magnetic metals, the net moment's fall with pressure was within 12% of the measured one in two of them, but three times too small in YFe₂, and in 29 crystals whose d ln m/d ln V was 1 or more, another meta-GGA found no magnetic order in half, and typically differed by a factor of two in the rest."}, "notes": ["The remaining notes are on the crystal's structure and ground state.", "r²SCAN can give a metal moments that are too large, or that the real one lacks, and can choose the wrong order."], "values": {"log_moment_slope_with_log_volume": 5.67, "hydrostatic_bulk_modulus_GPa": 142}, "structure": {"cell": {"a": 4.263, "b": 6.03, "c": 12.776}, "sites": [["V", "2a", 0, 0, 0], ["V", "4h", 0, 0.268, 0.5], ["V", "4i", 0, 0, 0.3375], ["V", "4j", 0.5, 0, 0.1683], ["V", "8l", 0, 0.2431, 0.1725], ["Al", "2d", 0.5, 0, 0.5]], "relaxed_in": "r²SCAN", "starting_structure": "a guess, made by putting other elements into another crystal's structure, and relaxing or resizing it with learned potentials"}, "ground_state": {"method": "r²SCAN", "program": "dft", "energy_above_hull_meV_per_atom": 16, "magnetic_order": "antiferromagnetic"}, "notes_on_the_results": {"notes": ["With 2% less and more volume (steps of 0.02 in ln V), and the shape and atoms relaxed, in the same magnetic order, the pressure changes by +2.92 and −2.75 GPa, which is a bulk modulus of 142 GPa. Each 1% of volume changes a by 0.37%, b by 0.29% and c by 0.34%.", "The integral of the spin density's size, which is 0.74 μB per atom, changes by −12.10% when squeezed and by +10.58% when stretched, so d ln m/d ln V is 5.67."]}, "run_times": {"this_property": ["r²SCAN relaxation in a fixed cell, 6 runs (12 atoms, 540 k-points, spin-polarised): from 35 s to 2.4 min (both of those: 3 steps) on 16 vCPUs, summing to 8.6 min."]}}